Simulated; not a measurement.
{"formula": "ZrS2", "space_group": "P-3m1", "property": "point defect", "of": {"defect": "P on S's site"}, "method": {"name": "DD-RSH-CAM supercell at one k-point, with the atoms relaxed from where r²SCAN+rVV10 left them after a search in PBEsol, and corrected for its size, with r²SCAN+rVV10's changes of energy in a larger supercell of 108 atoms", "program": "VASP 6.6.1, with our DFT code for the band gap and the permittivities, and pydefect 0.10.1 for the correction", "known_error": "Four deep acceptors' levels were 0.4 to 1.2 eV deeper than measured; those tests had no larger supercell and no relaxation in the hybrid."}, "notes": ["Charges from +3 to −1 were calculated, in a supercell of 54 atoms whose images lie 11.0 Å apart. There, at one mean-value k-point, away from Γ, VASP relaxed 23 defect structures with PBEsol, and then, with r²SCAN+rVV10, the best at each charge that the defect held. A relaxation stops, often at its first step in the second functional, once it is predicted to gain under 4 meV more in the first or 8 meV in the second, and that gain is counted. One that runs out of steps may have up to 50 meV left. The size correction (after Kumagai and Oba) uses a static permittivity of 6 to 43 by axis.", "The remaining notes are on the crystal's structure and ground state.", "The gap in r²SCAN+rVV10 is typically 20 to 30% too narrow, by our tests."], "caution": "Some of these results are doubtful; see the notes after them.", "values": {"host_band_gap_eV": 1.9, "stable_charges": [3, -1], "transition_levels": [{"charges": "+3/-1", "above_valence_band_eV": 0.96, "below_conduction_band_eV": 0.94}]}, "structure": {"cell": {"a": 3.674, "c": 5.862}, "sites": [["Zr", "1a", 0, 0, 0], ["S", "2d", "1/3", "2/3", 0.2461]], "relaxed_in": "r²SCAN+rVV10", "starting_structure": "a calculated one from the Materials Project"}, "ground_state": {"method": "r²SCAN+rVV10", "program": "our DFT code", "energy_above_hull_meV_per_atom": 0, "magnetic_order": "none"}, "notes_on_the_results": {"notes": ["VASP then relaxed the perfect cell and five of the defect's structures in DD-RSH-CAM, on the same lattice but without dispersion forces. The perfect cell's atoms moved by up to 0.02 Å, which gained 0.08 eV, and the defect's structures were given the same moves beforehand. The valence-band top is the perfect cell's highest level, moved by r²SCAN's step from its k-point to the true top. The gap of 1.90 eV is DD-RSH-CAM's by our DFT code on r²SCAN's structure, plus the 0.05 eV by which relaxing widened it at the cell's k-point. DD-RSH-CAM's share of exact exchange falls from 100% at short range to 12% at long range, which is the inverse of the crystal's electronic permittivity, and is half way between at 0.4 Å. Where a band edge is made of d levels whose shell isn't full, DD-RSH-CAM's gap can be far too wide: by 1 to 3 eV in the monoxides from MnO to NiO (Liu et al., 2020, J. Phys.: Condens. Matter 32, 015502). In our tests it is 0.7 eV too wide in TiO₂, whose shell is empty, and in LiCoO₂, whose cobalt has no moment, it is 6.5 eV where HSE06 gives 4.2.", "With r²SCAN+rVV10, VASP also relaxed the states that are stable or nearly so in a larger supercell, of 108 atoms whose images lie 14.0 Å apart, and corrected them likewise. That changed their energies by +0.89 eV at +3, +0.38 eV at +2, +0.16 eV at +1, −0.05 eV at 0 and −0.08 eV at −1. DD-RSH-CAM wasn't run in that cell, and its energies at those charges are given the same changes. A still larger cell might move a level by up to as much again, either way.", "As the Fermi level rises through the gap, the defect's charge goes from +3 to −1. (+3/−1) lies 0.96 eV above the valence-band top and 0.94 eV below the conduction-band bottom. It takes more than one electron at once (negative U), and there the charge +2 lies 0.90 eV higher, +1 lies 0.54 eV higher and 0 lies 0.29 eV higher.", "Counting from the valence-band top, the study from r²SCAN+rVV10's energies, in HSE06's gap of 1.7 eV, has (+3/−1) at 0.76 eV. That puts (+3/−1) 0.91 eV below HSE06's conduction-band bottom.", "At a charge of −1, it has 3 Zr at 2.53 Å, where S had 3 Zr at 2.55 Å. At a charge of +3, it has 2 S at 2.14 to 2.17 Å, where S had 3 Zr at 2.55 Å, and lies 2.1 Å off the site, and one Zr atom has moved 2.6 Å away from the defect's site.", "At a charge of +1 it can rearrange, but the best such structure that was found misses being stable by 0.54 eV where it comes nearest: it has 1 S at 2.16 Å and 2 Zr at 2.69 Å, where S had 3 Zr at 2.55 Å, and lies 0.6 Å off the site, and one S atom has moved 1.0 Å towards the defect's site.", "The defect's own relaxation in DD-RSH-CAM gained 0.05 eV at +3, 0.04 eV at +2, 0.04 eV at +1, 0.01 eV at 0 and 0.00 eV at −1.", "The following capture's numbers are only for information, and aren't settled, since one of its two states isn't counted as stable. At a charge of 0 the defect can capture an electron from the conduction-band bottom, which frees 1.23 eV. The atoms then move, by 2.1 amu^½ Å in mass-weighted distance, and give 0.46 eV to phonons, so the emission peaks at 0.77 eV. Of that relaxation, 0.18 eV is the correction for the cell's size, mostly for the ions' polarisation beyond it. The motion and its forces are only those within the cell. By the forces that set off that motion, the phonons' mean energy is 32 meV, and so the Huang–Rhys factor is 14. That makes the band 0.29 eV wide at half its height in the cold, and 0.39 eV at 300 K. The two states' parabolas cross 0.32 eV up, which is the classical barrier to capture without light. Any error in DD-RSH-CAM's gap passes into these energies. This capture is at the level (0/−1), 0.67 eV above the valence-band top and 1.23 eV below the conduction-band bottom. That isn't among the levels above, since the state at a charge of 0 misses being stable by 0.29 eV where it comes nearest. In that state, with one unpaired electron and 50% of the atoms' spin on one P, it has 3 Zr at 2.61 Å, where S had 3 Zr at 2.55 Å.", "At a charge of +3 it has moved so far that it is really an interstitial beside a vacancy. At a charge of +3 the larger supercell changed the energy by far more than is usual, so the two cells may have relaxed to different structures, and the energies and levels there are less sure. Only the nearest neighbours are listed, so longer bonds may be left out."]}, "run_times": {"this_property": ["Our DFT code, r²SCAN DFPT permittivity and Born charges with their ground state (3 atoms, 288 k-points, 288-point k-mesh for the density and further k-points of its own for the field's response): 11 s on 4 vCPUs (AMD EPYC).", "Our DFT code, RPA@r²SCAN dielectric matrix at one q-point with its ground state (3 atoms, 9 k-points, 615 empty bands, 150 eV screening cutoff): 2 s on 4 vCPUs (AMD EPYC).", "Our DFT code, DD-RSH-CAM single point (3 atoms, 288 k-points): 11 s on 16 vCPUs (AMD EPYC).", "Our DFT code, DD-RSH-CAM's screened stand-in single point with band energies (3 atoms, 288 k-points, bands at 3 k-points): 20 s on 16 vCPUs (AMD EPYC).", "Our DFT code, r²SCAN single point, 2 runs (3 atoms): 5 s (144 k-points) and 6 s (700 k-points) on 4 vCPUs (AMD EPYC).", "Our DFT code, r²SCAN single point with band energies, 3 runs (3 atoms): from 3 s (144 k-points, bands at 41 k-points) to 6 s (144 k-points, bands at 127 k-points) on 4 vCPUs (AMD EPYC), summing to 13 s.", "Our DFT code, HSE06 single point with band energies (3 atoms, 288 k-points, bands at 3 k-points): 21 s on 16 vCPUs (AMD EPYC).", "Our DFT code, r²SCAN DFPT Γ-point phonons, permittivity and Born charges with their ground state (3 atoms, 288 k-points, 288-point k-mesh for the density and further k-points of its own for the field's response): 17 s on 4 vCPUs (AMD EPYC).", "pydefect, finite-size charge corrections, 34 runs: 2 to 4 s each on 4 vCPUs, summing to 84 s.", "Its runs, timed or not, include those on the perfect crystal, and the semilocal search for the defect's structures."]}}